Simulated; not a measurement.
{"formula": "YZr4O9", "space_group": "P1", "property": "orbital make-up of the electronic states", "method": {"name": "r²SCAN, with Löwdin's projections of the states", "program": "our DFT code", "known_error": "In our tests on 61 crystals, our DFT code and VASP agreed within 0.05 eV on a centre and 1 point on a share nine times in ten, but another choice of orbitals often changes a share by 10 to 60% of itself, and typically moves a centre by 0.1 eV, or by 0.3 for an early metal's d and 0.7 for a metal's p."}, "notes": ["Our DFT code projects the states on free atoms' orbitals, made orthogonal by Löwdin's method, and our own script averages over energy, so counts and shares are approximate.", "A shell's centre is the mean energy of the middle 80% of its filled states, over all its element's atoms, and its marks are the means around their 10% and 90% points. Its count includes its share of the bonds, so a formally empty shell has one too.", "What a shell has below the lowest energy that is counted, as in the 2s bands of N, O and F, is left out, so its count can be short.", "Energies are from the valence-band top, and states are counted down to −12 eV. A shell may have gaps between its marks, so its centre is a mean and needn't be a level. Weight in a distant band can pull a mark far out, and the centre too.", "The shares of the highest filled and the lowest empty state are means over any states that are degenerate with them. Those within 0.3 eV can differ, since a flatter band nearby can outweigh that state.", "The rest of the states lies in shells that aren't named, such as most elements' outer s, or in no orbital, as between the atoms. Most metals' empty p shells aren't projected on, so their neighbours' counts and shares take in part of that weight.", "The d shell of Y is wide enough to take in part of the neighbours' states, so its weight in the filled states can be too high.", "The remaining notes are on the crystal's structure and ground state.", "r²SCAN can choose the wrong magnetic order, or give one to a crystal that really has none."], "caution": "The crystal's structure or ground state is in some doubt; see the notes after the results.", "structure": {"cell": {"a": 5.193, "b": 6.144, "c": 6.252, "alpha": 80.55, "beta": 69.04, "gamma": 67.4}, "sites": [["Y", "1a", 0, 0, 0], ["Zr", "1a", 0.2536, 0.4237, 0.2126], ["Zr", "1a", 0.3607, 0.8475, 0.4292], ["Zr", "1a", 0.6423, 0.2449, 0.5503], ["Zr", "1a", 0.7587, 0.6566, 0.7957], ["O", "1a", 0.0544, 0.1662, 0.2788], ["O", "1a", 0.2235, 0.4902, 0.548], ["O", "1a", 0.3895, 0.7348, 0.1248], ["O", "1a", 0.4248, 0.9717, 0.7242], ["O", "1a", 0.5731, 0.0855, 0.2925], ["O", "1a", 0.6477, 0.3435, 0.8847], ["O", "1a", 0.7289, 0.5792, 0.4826], ["O", "1a", 0.9488, 0.935, 0.6652], ["O", "1a", 0.9968, 0.6279, 0.0086]], "relaxed_in": "r²SCAN", "starting_structure": "a calculated one from the Materials Project"}, "values": {"filled_shells": {"Y 4d": {"electrons_per_atom": 1.2, "centre_eV": -6.82, "lower_mark_eV": -8.2, "upper_mark_eV": -5.0}, "Zr 4d": {"electrons_per_atom": 1.8, "centre_eV": -6.84, "lower_mark_eV": -8.3, "upper_mark_eV": -2.2}, "O 2p": {"electrons_per_atom": 4.9, "centre_eV": -6.25, "lower_mark_eV": -8.0, "upper_mark_eV": -4.7}}, "shares_within_0.3_eV_of_the_valence_band_top_percent": {"Zr 4d": 81, "O 2p": 13, "Y 4d": 2, "the rest": 5}, "shares_within_0.3_eV_of_the_conduction_band_bottom_percent": {"Zr 4d": 78, "O 2p": 10, "Y 4d": 7, "the rest": 5}, "shares_of_the_highest_filled_state_percent": {"Zr 4d": 78, "O 2p": 14, "Y 4d": 3, "the rest": 5}, "shares_of_the_lowest_empty_state_percent": {"Zr 4d": 77, "Y 4d": 11, "O 2p": 8, "the rest": 3}, "other_spins_edge_below_the_valence_band_top_eV": 4.14, "other_spins_edge_above_the_conduction_band_bottom_eV": 0.06, "top_and_bottom_have_opposite_spins": false}, "ground_state": {"method": "r²SCAN", "program": "our DFT code", "energy_above_hull_meV_per_atom": 83, "magnetic_order": "ferromagnetic", "kind_of_order_is_decided_in_this_method": false}, "notes_on_the_results": {"notes": ["The remaining notes are on the crystal's structure and ground state.", "The magnetic order is undecided, since the lowest states are too close to rank with confidence.", "The gap depends on the order: in r²SCAN and on the same k-points, another state, with opposed spins and no net moment, has a gap that is 0.12 eV wider.", "In r²SCAN, a gap as narrow as this crystal's is often half the real one, or less."]}, "run_times": {"this_property": ["Our DFT code, r²SCAN single point with density of states (14 atoms, 175 k-points, 1,200-point k-mesh for the density of states, spin-polarised): 2.5 min on 16 vCPUs (AMD EPYC)."]}}